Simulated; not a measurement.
{"formula": "YPd2Si2", "space_group": "I4/mmm", "property": "vacancy", "of": {"defect": "Y vacancy", "charge": 0}, "method": {"name": "r²SCAN supercell, relaxed in a fixed cell", "program": "dft", "known_error": "In 25 pure metals the vacancy's energy was 0.3 eV from the measured one on average and up to 1.1 eV off; no alloy or metallic compound was checked, and of magnetic compounds only two oxides, whose O vacancies were 0.3 and 0.9 eV too high."}, "notes": ["It is in a supercell of 50 atoms that repeats every 9.3 Å.", "In the compound the chemical potential of Y is at most its element's, and wherever it is lower, the vacancy costs less by as much."], "structure": {"cell": {"a": 4.137, "c": 9.916}, "sites": [["Y", "2a", 0, 0, 0], ["Pd", "4d", 0, 0.5, 0.25], ["Si", "4e", 0, 0, 0.3828]], "relaxed_in": "r²SCAN", "starting_structure": "a calculated one from the Materials Project"}, "values": {"formation_energy_with_its_atom_put_in_its_element_eV": 4.65, "the_same_with_no_atom_moved_eV": 4.68, "element_as": "hcp Y (space group P6_3/mmc, ferromagnetic in r²SCAN, unlike the real metal; the moments lower that metal by about 40 meV per Y atom)", "change_of_net_moment_muB": 0.0}, "ground_state": {"method": "r²SCAN", "program": "dft", "energy_above_hull_meV_per_atom": 0, "magnetic_order": "none"}, "notes_on_the_results": {"notes": ["Relaxing moves the nearest atoms: 8 Si by 0.02 Å inwards; 8 Pd by under 0.01 Å.", "A learned potential (PET-OMat) gave DFT its first guess, and found no other low minimum by pushing the atoms around this vacancy."]}, "run_times": {"this_property": ["The learned potential PET-OMat, relaxations of a supercell with a vacancy (49 atoms, 1 defect position): 23 s on 16 vCPUs (Intel Xeon).", "r²SCAN relaxation in a fixed cell, 2 runs (3×3×3 k-mesh, 4 steps): 19 s (49 atoms) and 21 s (50 atoms) on 16 vCPUs (AMD EPYC).", "r²SCAN single point, 5 runs: from 30 s (49 atoms, 3×3×3 k-mesh) to 97 s (49 atoms, 3×3×3 k-mesh, spin-polarised) on 16 vCPUs, summing to 4.9 min.", "r²SCAN single point (5 atoms, 270 k-points): 12 s on 4 vCPUs (Intel Xeon).", "Together these used 95 vCPU-minutes.", "Its runs, timed or not, include those on the perfect crystal, but not any shared ones behind its element's energy."]}}